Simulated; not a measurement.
{"material": "amorphous SiO₂/largely crystalline HfO₂ with an oxide layer of Eu", "family": "dipole layers between amorphous silica and largely crystalline hafnia", "design": {"dopant": "Eu", "codopant": null, "share": 50}, "added_cations_1e14_per_cm2": {"Eu": 7.26}, "method": "Learned potentials made this structure. NEP89 quenched the two films, and PET-MAD relaxed them, and then, with every mass set to 25 u, melted the middle of the stack at 5000 K, held it at 3200 K for 4.5 ps, cooled it to 1400 K in 9 ps and then to 100 K, and relaxed it. r²SCAN in VASP at 420 eV (PAW, Γ point, dipole correction) then relaxed it for up to 12 steps, towards 0.12 eV/Å. Atoms tagged 0 stayed where the potentials put them, and those tagged 2 moved as one body. A threshold shift is the vacuum step of a blank, which is the same stack with a layer of HfO₂, less this stack's. The learned potential is poor for open 4f shells, so it melted Y in place of Eu, and only the DFT relaxation tells the two apart. There Eu is trivalent, with its 4f electrons held in the core, so their levels are left out of the gap. Our DFT code has no PAW file of Eu, Gd or Yb with 4f in the core, so VASP calculated these cells. The undoped ones are our DFT code's.", "check_against_measurements": "This method missed its check: for six elements, differences between mean shifts were 0.32 V off, where 0.25 was allowed and predicting no change gives 0.44. That supports a large change's direction, and not its size. The other quantities are unchecked. No measured shift was compared for Eu.", "limits": "There is no silicon channel, gate metal or fixed charge, and the layer was put at the interface by hand. The potentials have no explicit long-range electrostatics. PET-MAD's energies favour large dipoles more than r²SCAN's do, so it probably exaggerates differences between layers. The slab's free faces can set its gap. The melt's height is fixed by an assumed volume for each oxide, which the added thickness mostly repeats.", "note": "This is one small glass. Its step scatters from glass to glass by 0.6 to 1.2 V, depending on the layer, so only the mean of many is a prediction. A state's shares are of its weight inside VASP's PAW spheres, and another division would give other shares.", "zero_of_the_shifts": "The blank only adds HfO₂ to HfO₂, which should shift nothing, yet its vacuum step lies 0.26 ± 0.05 V from that of the stack with no layer, for an unknown cause. So the zero of these shifts is unsure by about that much, and those from the blank were mostly more negative than the measured ones.", "threshold_shift_of_all_cells_V": {"mean": -0.406, "standard_error": 0.071, "cells": 128, "mean_from_the_stack_with_no_layer": -0.141}, "r2SCAN": {"vacuum_step_hafnia_less_silica_eV": -1.588, "slab_gap_eV": 3.989, "highest_filled_state_shares": {"Si": 0.0, "O": 0.88, "Hf": 0.03, "Eu": 0.09}, "lowest_empty_state_shares": {"Si": 0.0, "O": 0.16, "Hf": 0.84, "Eu": 0.0}, "threshold_shift_V": 0.061, "largest_force_left_eV_per_angstrom": 0.104, "dopants": {"Eu": {"effective_coordination_number": 5.53, "oxygen_bond_angstrom": 2.322, "share_of_its_oxygens_on_Si": 0.38, "share_of_its_oxygens_on_Hf": 0.62}}, "Si_O_Si_bridges": 43, "oxygens_on_one_Si": 10, "O_O_bonds": 0}, "structure_from_the_learned_potentials": {"cell_angstrom": [10.5, 10.5, 30.0], "elements": "Si Si O O Si O Si O Si Si O O O O O O Si O O Si O O Si O O O O O Si O O O O Si O O Si Si O O Si O Si Si O O Si Si O O O O O O Si O O O O O O O Si O O Si O Si Si O O Si O O O Hf Hf O Hf Hf O Hf Hf O O O O O O Hf O O O O O O O O O Hf Hf O O O Hf Hf O O O Hf O O O O Hf O Hf O O Hf Hf O Hf Hf Hf Hf O O O O O Hf O Hf O O O O O Hf O O O Hf Eu O Eu O Eu O O O O O Eu O Eu O Eu O O Eu O Eu", "tags": "10101111000111100010000110110000000110011110001110101001110001100001000111221222111212212211122122212112111212222121112212112121112222112121112211111111111111111111", "positions_angstrom": [[10.003, 4.964, 11.28], [3.743, 7.962, 6.508], [0.222, 5.072, 12.746], [6.683, 7.696, 8.403], [0.51, 5.871, 14.141], [1.359, 7.998, 9.745], [4.577, 1.629, 12.516], [2.699, 5.614, 9.566], [7.82, 4.75, 7.561], [2.595, 2.684, 7.837], [5.491, 1.182, 6.674], [9.757, 9.031, 10.896], [9.84, 5.982, 15.332], [4.229, 3.153, 12.975], [4.243, 1.228, 10.977], [7.615, 5.301, 9.079], [2.109, 6.927, 8.817], [10.08, 1.79, 8.673], [6.461, 6.57, 10.89], [6.416, 6.373, 9.287], [4.412, 10.348, 8.636], [3.906, 3.559, 8.156], [4.159, 0.345, 7.1], [6.146, 1.33, 12.748], [7.112, 9.489, 13.464], [9.396, 4.462, 7.397], [6.208, 4.733, 12.71], [2.934, 0.063, 15.889], [6.806, 7.455, 6.791], [1.114, 6.364, 7.685], [6.284, 1.548, 9.17], [2.072, 2.208, 9.273], [2.573, 7.153, 5.656], [4.028, 4.717, 9.277], [5.128, 5.672, 8.624], [0.17, 3.701, 10.479], [10.237, 7.895, 9.864], [6.64, 1.864, 7.605], [7.368, 5.939, 6.535], [3.811, 5.665, 13.037], [9.957, 10.451, 11.703], [8.438, 4.687, 11.52], [6.988, 0.032, 12.218], [9.496, 8.738, 6.863], [3.752, 9.564, 6.208], [1.523, 3.654, 7.164], [3.902, 1.186, 15.282], [0.552, 2.226, 9.892], [4.542, 4.204, 10.696], [0.493, 5.216, 5.468], [7.947, 6.749, 13.084], [6.892, 3.44, 7.328], [10.482, 10.025, 13.15], [9.544, 8.254, 8.424], [1.056, 6.641, 6.093], [10.041, 6.381, 10.438], [8.449, 0.554, 11.773], [0.423, 1.062, 11.016], [3.296, 7.754, 8.072], [2.926, 1.389, 6.946], [8.011, 1.134, 7.208], [6.156, 10.024, 10.868], [4.663, 4.588, 12.255], [10.473, 7.84, 5.91], [5.292, 7.533, 6.175], [9.605, 1.288, 7.179], [10.063, 10.273, 6.798], [5.261, 0.498, 9.893], [0.107, 3.94, 6.46], [7.954, 8.522, 6.321], [10.096, 2.412, 6.071], [7.311, 5.731, 12.06], [1.897, 0.949, 18.303], [0.232, 4.186, 17.853], [1.854, 4.087, 22.715], [8.574, 0.586, 24.097], [5.039, 0.622, 20.364], [4.573, 7.592, 22.522], [3.327, 0.588, 24.107], [5.988, 2.337, 22.996], [1.943, 8.155, 16.408], [10.321, 7.698, 20.104], [9.18, 9.265, 17.31], [9.825, 4.09, 22.511], [5.798, 2.565, 20.862], [9.824, 0.589, 22.515], [4.623, 2.341, 24.473], [3.327, 9.786, 20.213], [4.573, 0.592, 22.519], [0.741, 5.838, 22.997], [8.617, 2.742, 20.231], [6.449, 5.784, 20.935], [4.72, 0.709, 18.367], [9.822, 7.589, 22.512], [1.854, 7.59, 22.717], [3.201, 5.301, 17.151], [9.872, 2.34, 24.471], [7.432, 9.339, 24.521], [7.431, 5.834, 24.526], [6.434, 1.346, 17.612], [5.988, 9.338, 22.999], [1.8, 7.648, 19.188], [2.004, 3.845, 19.584], [2.181, 2.338, 24.532], [6.707, 7.61, 20.178], [8.89, 0.77, 20.394], [0.309, 5.862, 20.797], [2.182, 9.339, 24.531], [8.64, 5.099, 19.242], [3.326, 7.588, 24.109], [7.103, 0.588, 22.705], [4.573, 4.095, 22.521], [1.853, 0.588, 22.719], [0.702, 9.403, 20.903], [0.741, 2.338, 23.0], [6.859, 6.882, 18.33], [4.929, 6.295, 17.697], [3.161, 5.78, 21.077], [9.873, 9.334, 24.471], [8.577, 7.584, 24.098], [7.015, 4.02, 19.766], [7.43, 2.336, 24.52], [1.785, 0.692, 20.21], [3.168, 7.65, 20.68], [0.74, 9.337, 23.0], [10.338, 4.067, 19.878], [7.104, 4.088, 22.706], [8.488, 8.56, 20.168], [10.185, 9.574, 15.733], [7.523, 10.358, 16.897], [7.1, 7.586, 22.713], [3.326, 4.088, 24.108], [9.872, 5.835, 24.468], [8.576, 4.085, 24.096], [5.009, 4.547, 19.1], [3.344, 1.895, 20.622], [4.623, 5.839, 24.483], [5.903, 9.337, 20.954], [2.18, 5.839, 24.528], [3.759, 3.971, 20.548], [9.86, 7.452, 18.072], [9.759, 0.105, 18.799], [4.625, 9.34, 24.477], [5.986, 5.836, 23.004], [3.893, 4.775, 15.023], [3.728, 0.805, 13.659], [9.078, 8.243, 14.003], [7.99, 7.978, 15.996], [2.09, 3.063, 17.588], [4.666, 7.542, 19.422], [0.415, 2.084, 20.811], [5.892, 5.512, 16.158], [0.713, 7.447, 13.751], [1.728, 5.247, 15.009], [8.146, 5.864, 16.896], [4.733, 8.154, 16.75], [6.217, 9.179, 15.545], [7.014, 3.202, 17.895], [3.124, 9.376, 17.77], [3.456, 2.678, 15.741], [5.446, 0.904, 15.735], [1.542, 9.323, 14.644], [7.06, 0.706, 19.503], [1.173, 6.312, 17.067]]}, "structure_after_r2SCAN": {"cell_angstrom": [10.5, 10.5, 30.0], "elements": "Si Si O O Si O Si O Si Si O O O O O O Si O O Si O O Si O O O O O Si O O O O Si O O Si Si O O Si O Si Si O O Si Si O O O O O O Si O O O O O O O Si O O Si O Si Si O O Si O O O Hf Hf O Hf Hf O Hf Hf O O O O O O Hf O O O O O O O O O Hf Hf O O O Hf Hf O O O Hf O O O O Hf O Hf O O Hf Hf O Hf Hf Hf Hf O O O O O Hf O Hf O O O O O Hf O O O Hf Eu O Eu O Eu O O O O O Eu O Eu O Eu O O Eu O Eu", "tags": "10101111000111100010000110110000000110011110001110101001110001100001000111221222111212212211122122212112111212222121112212112121112222112121112211111111111111111111", "positions_angstrom": [[9.918, 4.925, 11.252], [3.743, 7.962, 6.508], [0.082, 4.973, 12.739], [6.683, 7.696, 8.403], [0.347, 5.762, 14.141], [1.337, 7.963, 9.767], [4.542, 1.597, 12.486], [2.703, 5.617, 9.565], [7.82, 4.75, 7.561], [2.595, 2.684, 7.837], [5.491, 1.182, 6.674], [9.732, 9.029, 10.884], [9.659, 5.959, 15.293], [4.143, 3.102, 12.954], [4.211, 1.206, 10.947], [7.615, 5.301, 9.079], [2.109, 6.927, 8.817], [10.08, 1.79, 8.673], [6.411, 6.533, 10.889], [6.416, 6.373, 9.287], [4.412, 10.348, 8.636], [3.906, 3.559, 8.156], [4.159, 0.345, 7.1], [6.125, 1.351, 12.698], [7.058, 9.486, 13.394], [9.396, 4.462, 7.397], [6.118, 4.681, 12.709], [2.953, -0.088, 15.816], [6.806, 7.455, 6.791], [1.114, 6.364, 7.685], [6.284, 1.548, 9.17], [2.072, 2.208, 9.273], [2.573, 7.153, 5.656], [4.028, 4.717, 9.277], [5.128, 5.672, 8.624], [0.137, 3.697, 10.442], [10.211, 7.875, 9.87], [6.64, 1.864, 7.605], [7.368, 5.939, 6.535], [3.69, 5.619, 12.972], [9.919, 10.455, 11.679], [8.349, 4.62, 11.464], [6.963, 0.046, 12.173], [9.496, 8.738, 6.863], [3.752, 9.564, 6.208], [1.523, 3.654, 7.164], [3.798, 1.135, 15.231], [0.55, 2.222, 9.889], [4.514, 4.156, 10.682], [0.493, 5.216, 5.468], [7.87, 6.646, 13.076], [6.892, 3.44, 7.328], [10.4, 10.023, 13.138], [9.544, 8.254, 8.424], [1.056, 6.641, 6.093], [9.971, 6.37, 10.453], [8.42, 0.577, 11.724], [0.413, 1.056, 11.012], [3.296, 7.754, 8.072], [2.926, 1.389, 6.946], [8.011, 1.134, 7.208], [6.138, 10.011, 10.839], [4.581, 4.539, 12.239], [10.473, 7.84, 5.91], [5.292, 7.533, 6.175], [9.605, 1.288, 7.179], [10.063, 10.273, 6.798], [5.253, 0.499, 9.88], [0.107, 3.94, 6.46], [7.954, 8.522, 6.321], [10.096, 2.412, 6.071], [7.231, 5.651, 12.044], [1.596, 0.855, 18.186], [-0.29, 4.109, 17.8], [1.49, 4.05, 22.606], [8.21, 0.549, 23.988], [4.706, 0.591, 20.272], [4.208, 7.555, 22.412], [2.963, 0.551, 23.997], [5.624, 2.301, 22.887], [1.758, 8.069, 16.386], [9.997, 7.642, 20.063], [8.958, 9.213, 17.248], [9.46, 4.053, 22.401], [5.458, 2.508, 20.788], [9.459, 0.552, 22.405], [4.259, 2.304, 24.364], [2.992, 9.751, 20.164], [4.209, 0.555, 22.409], [0.376, 5.801, 22.887], [8.303, 2.682, 20.211], [6.069, 5.767, 20.867], [4.5, 0.66, 18.276], [9.458, 7.552, 22.402], [1.489, 7.553, 22.607], [3.003, 5.266, 17.122], [9.507, 2.304, 24.362], [7.067, 9.302, 24.411], [7.066, 5.797, 24.416], [6.246, 1.329, 17.588], [5.624, 9.301, 22.889], [1.47, 7.609, 19.189], [1.663, 3.852, 19.398], [1.816, 2.302, 24.423], [6.39, 7.577, 20.109], [8.572, 0.708, 20.337], [0.012, 5.816, 20.739], [1.817, 9.302, 24.422], [8.316, 5.09, 19.358], [2.961, 7.551, 23.999], [6.738, 0.551, 22.596], [4.209, 4.059, 22.412], [1.489, 0.551, 22.609], [0.334, 9.381, 20.824], [0.376, 2.301, 22.891], [6.606, 6.788, 18.315], [4.727, 6.21, 17.633], [2.836, 5.721, 20.973], [9.508, 9.298, 24.362], [8.213, 7.548, 23.988], [6.7, 3.978, 19.782], [7.066, 2.299, 24.41], [1.438, 0.618, 20.093], [2.882, 7.585, 20.611], [0.375, 9.3, 22.89], [9.997, 4.013, 19.848], [6.739, 4.051, 22.597], [8.16, 8.517, 20.11], [10.06, 9.52, 15.74], [7.337, 10.353, 16.871], [6.736, 7.549, 22.604], [2.961, 4.051, 23.998], [9.508, 5.799, 24.359], [8.212, 4.049, 23.986], [4.734, 4.478, 19.057], [2.994, 1.852, 20.468], [4.258, 5.802, 24.373], [5.548, 9.293, 20.857], [1.816, 5.802, 24.418], [3.404, 3.917, 20.413], [9.569, 7.406, 18.062], [9.486, 0.074, 18.762], [4.26, 9.304, 24.368], [5.622, 5.799, 22.895], [3.727, 4.681, 14.999], [3.712, 0.731, 13.607], [8.969, 8.193, 14.006], [7.795, 7.955, 15.994], [1.621, 2.944, 17.394], [4.339, 7.526, 19.298], [0.134, 2.056, 20.73], [5.702, 5.366, 16.146], [0.638, 7.32, 13.728], [1.487, 5.035, 15.038], [7.967, 5.661, 16.929], [4.583, 8.024, 16.656], [6.016, 9.168, 15.453], [6.808, 3.185, 17.904], [2.987, 9.267, 17.758], [3.181, 2.561, 15.664], [5.354, 1.002, 15.691], [1.473, 9.242, 14.566], [6.766, 0.659, 19.479], [0.95, 6.259, 17.114]]}, "run_times": ["melt and quench of 2 cells with the learned potential PET-MAD, 64 runs (164 atoms): 2,331 to 5,099 s each on 4 vCPUs (AMD EPYC, Intel Xeon).", "r²SCAN relaxation in VASP, 128 runs (164 atoms): 930 to 4,250 s each on 16 vCPUs (AMD EPYC, Intel Xeon).", "HSE06 single point in VASP, 4 runs (164 atoms): 1,273 to 1,551 s each on 16 vCPUs (AMD EPYC)."]}